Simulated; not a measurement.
{"formula": "CaPaNb2O8", "space_group": "I-4", "property": "band gap", "method": {"name": "HSE06, without phonons or spin–orbit coupling", "program": "dft", "known_error": "We have no test on such magnets, and in our tests on four magnetic dioxides of actinides HSE06 missed the measured gap by 0.3 eV on average."}, "notes": ["Whether the gap is direct is judged in the zone of the magnetic cell, which is twice as large as the crystal's primitive cell and folds its bands.", "HSE06 with spin–orbit coupling isn't set up here for magnets.", "Spin–orbit coupling, which is left out, splits a partly filled f shell, and may change this gap markedly.", "The remaining notes are on the crystal's structure and ground state.", "Few compounds of Pa have been made, so a missing competing phase is likelier than usual.", "A partly filled 5f shell has several states in r²SCAN, and a calculation can end in one that is up to 0.1 eV per atom above the lowest, with another gap and another ranking of the magnetic orders.", "r²SCAN puts the filled 5f levels of protactinium too high and the empty ones too low, so the real gap may be much wider than r²SCAN's, as it was by 1.5 to 2 eV in our tests of three dioxides.", "The ground state's two gaps alone don't show whether spin–orbit coupling has inverted the bands.", "r²SCAN can choose the wrong magnetic order, or give one to a crystal that really has none."], "caution": "The crystal's structure or ground state is in some doubt; see the notes after the results.", "structure": {"cell": {"a": 5.269, "c": 11.143}, "sites": [["Ca", "2a", 0, 0, 0], ["Pa", "2c", 0, 0.5, 0.25], ["Nb", "2b", 0, 0, 0.5], ["Nb", "2d", 0, 0.5, 0.75], ["O", "8g", 0.1712, 0.2445, 0.4086], ["O", "8g", 0.179, 0.747, 0.8366]], "relaxed_in": "r²SCAN", "starting_structure": "a calculated one from the Alexandria database"}, "values": {"band_gap_eV": 2.0, "gap_type": "indirect", "least_direct_gap_eV": 2.06, "band_gap_with_spin_orbit_eV": null, "sizes_of_the_largest_moments_within_atomic_spheres_μB": {"Pa": 0.82}}, "ground_state": {"method": "r²SCAN", "program": "dft", "energy_above_hull_meV_per_atom": 41, "band_gap_eV": 0.49, "band_gap_with_spin_orbit_eV": 0.32, "magnetic_order": "antiferromagnetic"}, "notes_on_the_results": {"notes": ["The remaining notes are on the crystal's structure and ground state.", "The ground state's moments on protactinium are the spins alone, without the orbital moments that spin–orbit coupling brings. The real moments on protactinium, and their order, may be quite different, or they may vanish."]}, "run_times": {"this_property": ["HSE06 single point with band energies, 2 runs (24 atoms, 3×3×3 k-mesh, bands at 8 k-points, spin-polarised): 7.8 to 9.8 min each on 16 vCPUs (Intel Xeon).", "PBEsol+U single point, 2 runs (24 atoms, 8 k-points, spin-polarised): 12 to 18 s each on 4 vCPUs (Intel Xeon).", "PBEsol+U search for the lowest filling of the orbitals (24 atoms, 8 k-points, spin-polarised, light settings): 46 s on 4 vCPUs (Intel Xeon).", "Together these used 4.8 vCPU-hours."]}}